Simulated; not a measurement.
{"formula": "WMnP2", "space_group": "P6_3/mmc", "property": "electric field gradients and quadrupole couplings", "method": {"name": "r²SCAN", "program": "dft", "known_error": "In our tests on 74 crystals, none a known magnet or with a U, 83 quadrupole couplings lay typically 10% from the measured ones, but small ones can be far off, and in four salts with nearly degenerate d orbitals Fe's Mössbauer splittings were mostly 1.6 to 3 times too large."}, "notes": ["The gradients are for atoms at rest. Vzz is the tensor's principal value of largest size. A coupling is the size of eQVzz/h, for the isotope's tabulated quadrupole moment Q (Stone, IAEA, INDC(NDS)-0833, 2021).", "Spin–orbit coupling is left out, which can move the gradients at and beside W. In our tests it moved some heavy elements' by next to nothing, and Bi's in Bi₂Se₃ by over half.", "We haven't compared a gradient at W with measurement, so the known error doesn't cover it.", "The gradients are those of the magnetic state, whose order, uneven filling of the orbitals or slight distortion can give a site a gradient or an asymmetry that the structure's symmetry forbids. Where it makes a site's atoms differ, the largest is given. An NQR line leaves out the hyperfine field of that order, which would split it.", "The remaining notes are on the crystal's structure and ground state.", "r²SCAN can give a metal moments that are too large, or that the real one lacks, and can choose the wrong order."], "caution": "Some of these results are doubtful; see the notes after them.", "values": {"sites": {"W": {"Vzz_1e21_V_per_m2": -10.1, "asymmetry": 0.0}, "Mn": {"Vzz_1e21_V_per_m2": -2.83, "asymmetry": 0.0, "Vzz_axis": "along c", "isotope": "55Mn", "quadrupole_coupling_size_MHz": 22.6, "highest_NQR_line_MHz": 6.78}, "P": {"Vzz_1e21_V_per_m2": 0.06, "asymmetry": 0.0}}}, "structure": {"cell": {"a": 3.257, "c": 12.152}, "sites": [["W", "2b", 0, 0, 0.25], ["Mn", "2a", 0, 0, 0], ["P", "4f", "1/3", "2/3", 0.1198]], "relaxed_in": "r²SCAN", "starting_structure": "a calculated one, made by putting other elements into a structure from the Materials Project or the Crystallography Open Database and relaxing it with the learned potential PET-OMat"}, "ground_state": {"method": "r²SCAN", "program": "dft", "energy_above_hull_meV_per_atom": 0, "magnetic_order": "antiferromagnetic"}, "notes_on_the_results": {"notes": ["By Löwdin's projections, Mn's d orbitals hold 5.86 electrons, and dxy + dx²−y² − (dxz + dyz)/2 − dz² is −0.05, with z along the axis of Vzz. These counts move charge from anions to cations, so they compare only between sites with like neighbours, and to about 0.03 electron. A positive imbalance makes Vzz more positive, but uneven p orbitals, which aren't counted, often outweigh it.", "At W and P, a coarser mesh of k-points may change the gradient by up to a quarter, or by 0.04 × 10²¹ V/m² where it is small."]}, "run_times": {"this_property": ["r²SCAN single point with electric field gradients, 2 runs (8 atoms, spin-polarised): 27 s (2,178 k-points) and 57 s (4,375 k-points) on 16 vCPUs (AMD EPYC).", "r²SCAN single point (8 atoms, 900 k-points, spin-polarised): 15 s on 16 vCPUs (AMD EPYC).", "Together these used 26 vCPU-minutes."]}}